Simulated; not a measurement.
{"formula": "Ag3TcBr2F6", "space_group": "C2/m", "property": "magnetic ordering temperature, exchange couplings and magnons", "method": {"name": "r²SCAN linear response, with a classical Monte Carlo", "program": "The DFT code and UppASD 6.0.2"}, "notes": ["These values belong to the calculated collinear order, which may well not be the real one, and another order would have others.", "The spins are turned slightly, with all the electrons free to relax, and the energy is mapped on E = −Σ J e·e over pairs of unit vectors, so a positive J favours parallel spins.", "The Curie–Weiss temperature is much rougher than an ordering temperature, and can have the wrong sign where couplings compete.", "A coupling's neighbours are the number of such pairs that an atom of its first site has, on average.", "The remaining notes are on the crystal's structure and ground state.", "Without a U, r²SCAN can turn an insulating oxide or halide with moments into a metal.", "r²SCAN can give a metal moments that are too large, or that the real one lacks, and can choose the wrong order."], "caution": "Some of these results are doubtful; see the notes after them.", "structure": {"cell": {"a": 13.344, "b": 6.706, "c": 4.805, "beta": 88.8}, "sites": [["Ag", "2a", 0, 0, 0], ["Ag", "4f", 0.25, 0.25, 0.5], ["Tc", "2d", 0, 0.5, 0.5], ["Br", "4i", 0.1887, 0, 0.1382], ["F", "4i", 0.3811, 0, 0.7245], ["F", "8j", 0.0626, 0.2946, 0.7141]], "relaxed_in": "r²SCAN", "starting_structure": "a calculated one from the Alexandria database"}, "values": {"curie_temperature_K": 85, "mean_field_temperature_K": 113, "curie_weiss_temperature_K": 113, "model_keeps_the_order": true, "magnon_bandwidth_meV": 51, "spin_wave_stiffness_meV_Å2": 233, "exchange_stiffness_pJ_per_m": 0.87, "mean_spins_with_what_they_induce_μB": {"Tc": 2.01}, "chief_couplings": [{"pair": "Tc–Tc", "distance_Å": 4.8, "neighbours": 2, "J_meV": -0.38}, {"pair": "Tc–Tc", "distance_Å": 6.71, "neighbours": 2, "J_meV": 0.45}, {"pair": "Tc–Tc", "distance_Å": 7.47, "neighbours": 4, "J_meV": 5.54}, {"pair": "Tc–Tc", "distance_Å": 8.25, "neighbours": 4, "J_meV": 0.91}, {"pair": "Tc–Tc", "distance_Å": 8.95, "neighbours": 4, "J_meV": 0.5}]}, "ground_state": {"method": "r²SCAN", "program": "dft", "energy_above_hull_meV_per_atom": 0, "magnetic_order": "ferromagnetic"}, "notes_on_the_results": {"notes": ["An oxide or a halide without a gap is often a false metal, whose couplings can be far from the real crystal's.", "In this calculation it is a metal.", "All of one atom's couplings add up to: Tc +29.3 meV. The model fades them out between 12 and 24 Å, and each sum is of the faded ones, though the chief couplings are given whole.", "In the model this order is stable against every small turn, so no spiral, canting or other order lies lower.", "The magnons are from linear spin-wave theory without anisotropy. Their stiffness is the geometric mean of three principal values that run from 82 to 580 meV Å². The higher magnons would be broadened by the electrons' spin flips.", "The response is on a k-mesh of 480 points, with a smearing of 0.1 eV.", "A metal's distant couplings converge slowly. In our test on 142 metals of up to 16 atoms, by the force theorem, a k-mesh 1.5 times as fine, with the couplings faded out by 36 Å, changed the mean-field temperature by a median 1%. It changed those stiffnesses and magnon speeds that we would give as values by a median 3%, and one in ten by over 14%, and it reversed the order's stability against small turns in 9 of the metals.", "The remaining notes are on the crystal's structure and ground state.", "The ground state's Fermi level lies about 0.5 eV below a gap of about 1.5 eV, with 1 hole between them for every 12 atoms."]}, "run_times": {"this_property": ["r²SCAN single point (12 atoms, 64 k-points, spin-polarised, light settings): 14 s on 4 vCPUs (Intel Xeon).", "r²SCAN single point with exchange couplings (12 atoms, 480 k-points, spin-polarised): 4.1 min on 8 vCPUs (Intel Xeon).", "UppASD, classical Heisenberg Monte Carlo temperature scan with the model's ground state and spin waves (1 spin and 130 couplings per cell, supercells of some thousands of spins): 2.5 min on 2 vCPUs (AMD EPYC).", "Together these used 39 vCPU-minutes."]}}